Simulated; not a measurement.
{"formula": "SrPdAgGa2", "space_group": "I-4m2", "property": "orbital make-up of the electronic states", "method": {"name": "r²SCAN, with Löwdin's projections of the states", "program": "our DFT code", "known_error": "In our tests on 61 crystals, our DFT code and VASP agreed within 0.05 eV on a centre and 1 point on a share nine times in ten, but another choice of orbitals often changes a share by 10 to 60% of itself, and typically moves a centre by 0.1 eV, or by 0.3 for an early metal's d and 0.7 for a metal's p."}, "notes": ["Our DFT code projects the states on free atoms' orbitals, made orthogonal by Löwdin's method, and our own script averages over energy, so counts and shares are approximate.", "A shell's centre is the mean energy of the middle 80% of its filled states, over all its element's atoms, and its marks are the means around their 10% and 90% points. Its count includes its share of the bonds, so a formally empty shell has one too.", "Energies are from the Fermi level, and states are counted down to −12 eV, or −17 for Ga 4s and Ga 4p. A shell may have gaps between its marks, so its centre is a mean and needn't be a level. Weight in a distant band can pull a mark far out, and the centre too.", "Densities of states are of both spins, and are converged to about 5%, except beside narrow peaks and in dips. Those at the Fermi level are averaged over about 0.1 eV, so beside a steep edge they take in its tail.", "The rest of the states lies in shells that aren't named, such as most elements' outer s, or in no orbital, as between the atoms. Most metals' empty p shells aren't projected on, so their neighbours' counts and shares take in part of that weight.", "The empty d shell of Sr is projected on for the shares, and not for the counts.", "The d shell of Sr is wide enough to take in part of the neighbours' states, so its weight at the Fermi level can be too high."], "structure": {"cell": {"a": 4.569, "c": 10.035}, "sites": [["Sr", "2a", 0, 0, 0], ["Pd", "2c", 0, 0.5, 0.25], ["Ag", "2d", 0, 0.5, 0.75], ["Ga", "4e", 0, 0, 0.3696]], "relaxed_in": "r²SCAN", "starting_structure": "a calculated one from the Alexandria database"}, "values": {"filled_shells": {"Pd 4d": {"electrons_per_atom": 9.4, "centre_eV": -3.08, "lower_mark_eV": -4.2, "upper_mark_eV": -1.9}, "Ag 4d": {"electrons_per_atom": 9.7, "centre_eV": -5.37, "lower_mark_eV": -6.1, "upper_mark_eV": -4.3}, "Ga 4s": {"electrons_per_atom": 1.4, "centre_eV": -6.47, "lower_mark_eV": -8.3, "upper_mark_eV": -1.6}, "Ga 4p": {"electrons_per_atom": 2.5, "centre_eV": -2.52, "lower_mark_eV": -6.0, "upper_mark_eV": -0.3}}, "states_at_the_fermi_level_per_eV_per_atom": 0.42, "mean_states_per_eV_per_atom_in_ranges_from_the_fermi_level": {"−1.5 to 0 eV": 0.45, "−0.3 to 0 eV": 0.46, "0 to 0.3 eV": 0.43, "0 to 1.5 eV": 0.41}, "shares_at_the_fermi_level_percent": {"Ga 4p": 52, "Sr 4d": 18, "Pd 4d": 11, "Ga 4s": 6, "Ag 4d": 3, "the rest": 9}, "states_at_the_fermi_level_per_eV_per_atom_of_its_element": {"Sr 4d": 0.39, "Pd 4d": 0.24, "Ag 4d": 0.072, "Ga 4s": 0.064, "Ga 4p": 0.55}}, "ground_state": {"method": "r²SCAN", "program": "our DFT code", "energy_above_hull_meV_per_atom": 52, "magnetic_order": "none"}, "notes_on_the_results": {"notes": ["Within 1.5 eV of the Fermi level the density of states, per eV and atom and averaged over about 0.1 eV, is highest (0.62) at −0.85 eV. Within 1.5 eV of the Fermi level it is lowest (0.20) at the lower end of that range."]}, "run_times": {"this_property": ["Our DFT code, r²SCAN single point with density of states, 2 runs (5 atoms, 9×9×9 k-mesh, 16×16×16 k-mesh for the density of states): 59 s to 1.9 min each on 4 vCPUs.", "Of these, the runs added for the analysis of the shells (methods run: r²SCAN) used 3.9 vCPU-minutes.", "Of these, the runs added for the analysis of the Fermi level (methods run: r²SCAN) used 7.4 vCPU-minutes.", "A calculation may also rest on runs that weren't added for it."]}}